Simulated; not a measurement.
{"formula": "MnS2", "space_group": "P2_1/m", "property": "orbital make-up of the electronic states", "method": {"name": "r²SCAN+rVV10, with Löwdin's projections of the states", "program": "our DFT code", "known_error": "In our tests on 61 crystals, our DFT code and VASP agreed within 0.05 eV on a centre and 1 point on a share nine times in ten, but another choice of orbitals often changes a share by 10 to 60% of itself, and typically moves a centre by 0.1 eV, or by 0.3 for an early metal's d and 0.7 for a metal's p."}, "notes": ["Our DFT code projects the states on free atoms' orbitals, made orthogonal by Löwdin's method, and our own script averages over energy, so counts and shares are approximate.", "A shell's centre is the mean energy of the middle 80% of its filled states, over all its element's atoms, and its marks are the means around their 10% and 90% points. Its count includes its share of the bonds, so a formally empty shell has one too.", "Energies are from the valence-band top, and states are counted down to −12 eV, or −17 for S 3p. A shell may have gaps between its marks, so its centre is a mean and needn't be a level. Weight in a distant band can pull a mark far out, and the centre too.", "The shares of the highest filled and the lowest empty state are means over any states that are degenerate with them. Those within 0.3 eV can differ, since a flatter band nearby can outweigh that state.", "The rest of the states lies in shells that aren't named, such as most elements' outer s, or in no orbital, as between the atoms. Most metals' empty p shells aren't projected on, so their neighbours' counts and shares take in part of that weight.", "The remaining notes are on the crystal's structure and ground state.", "A non-collinear magnetic order, of which none was calculated, may be lower.", "Without a U, the gap in r²SCAN+rVV10 of a compound with moments on an open d shell can be several times too narrow.", "r²SCAN+rVV10 can choose the wrong magnetic order, or give one to a crystal that really has none."], "values": {"filled_shells": {"Mn 3d": {"electrons_per_atom": 5.3, "centre_eV": -3.69, "lower_mark_eV": -5.3, "upper_mark_eV": -2.0}, "S 3p": {"electrons_per_atom": 4.5, "centre_eV": -3.32, "lower_mark_eV": -5.5, "upper_mark_eV": -1.2}}, "shares_within_0.3_eV_of_the_valence_band_top_percent": {"S 3p": 94, "Mn 3d": 5, "the rest": 2}, "shares_within_0.3_eV_of_the_conduction_band_bottom_percent": {"Mn 3d": 61, "S 3p": 32, "the rest": 6}, "shares_of_the_highest_filled_state_percent": {"S 3p": 98, "the rest": 2}, "shares_of_the_lowest_empty_state_percent": {"Mn 3d": 48, "S 3p": 46, "the rest": 6}}, "structure": {"cell": {"a": 5.745, "b": 3.342, "c": 6.084, "beta": 108.36}, "sites": [["Mn", "2e", 0.2455, 0.25, 0.4991], ["S", "2e", 0.5095, 0.25, 0.2749], ["S", "2e", 0.9934, 0.25, 0.7332]], "relaxed_in": "r²SCAN+rVV10", "starting_structure": "a calculated one from the Alexandria database"}, "ground_state": {"method": "r²SCAN+rVV10", "program": "our DFT code", "energy_above_hull_meV_per_atom": 0, "magnetic_order": "antiferromagnetic"}, "notes_on_the_results": {"notes": ["The remaining notes are on the crystal's structure and ground state.", "The crystal's structure is within 0.1 Å of space group R-3m.", "The crystal's relaxation began in space group P-1 with 12 atoms in the primitive cell, and ended within 0.03 Å of the higher symmetry of space group P2_1/m."]}, "run_times": {"this_property": ["Our DFT code, r²SCAN+rVV10 single point with density of states (24 atoms, 75 k-points, 480-point k-mesh for the density of states, spin-polarised): 6.2 min on 16 vCPUs (Intel Xeon)."]}}